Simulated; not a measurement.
{"formula": "Mo9O26", "space_group": "P2/c", "property": "relaxed structure and formation energy", "method": {"name": "r²SCAN+U (U = 2.7 eV on Mo)", "program": "dft", "known_error": "On oxides and halides with a U in our tests, it missed measured formation enthalpies by 0.03 eV per atom and volumes by 1% on average. Its competing phases and elements may have used any of our builds. Put on one zero, their energies agreed within 0.13 meV per atom in nine of ten, but about one magnetic run in fifty ended in another state."}, "notes": ["A learned potential took the relaxation's first steps, and DFT finished it. No distortion of lower symmetry was looked for, except any that an order of spins or orbitals brings, so the crystal may be unstable against one.", "The hull is built from a list of measured and predicted phases of these elements, in the same method. Most of those were relaxed by a learned potential and then loosely by DFT, which in a few left the potential's cell as it was.", "The energies of the metals with a U, and of O₂, F₂ and Cl₂, each have a shift that is fitted to measured formation enthalpies.", "A label such as Mo1 counts that element's sites, in the structure's order.", "The formation energy is relative to Mo's fitted energy and O₂'s fitted energy.", "r²SCAN+U can choose the wrong magnetic order, or give one to a crystal that really has none."], "caution": "Some of these results are doubtful; see the notes after them.", "structure": {"cell": {"a": 14.616, "b": 4.058, "c": 16.973, "beta": 95.32}, "sites": [["Mo", "2e", 0, 0.0827, 0.25], ["Mo", "4g", 0.1108, 0.0818, 0.9555], ["Mo", "4g", 0.221, 0.0858, 0.6613], ["Mo", "4g", 0.3345, 0.0872, 0.3671], ["Mo", "4g", 0.4526, 0.0916, 0.5819], ["O", "2a", 0, 0, 0], ["O", "2e", 0, 0.5007, 0.25], ["O", "4g", 0.0598, -0.0028, 0.3539], ["O", "4g", 0.1149, 0.011, 0.7059], ["O", "4g", 0.1146, 0.5007, 0.9578], ["O", "4g", 0.1728, 0.0096, 0.561], ["O", "4g", 0.2282, 0.4945, 0.164], ["O", "4g", 0.234, 0.004, 0.4181], ["O", "4g", 0.2877, 0.0132, 0.2674], ["O", "4g", 0.3396, 0.4925, 0.8711], ["O", "4g", 0.347, 0.0106, 0.623], ["O", "4g", 0.4208, 0.0024, 0.4705], ["O", "4g", 0.4538, 0.4876, 0.0777], ["O", "4g", 0.4604, 0.0111, 0.8359]], "relaxed_in": "r²SCAN+U (U = 2.7 eV on Mo)", "before_relaxation": {"source": "a calculated one from the Materials Project", "space_group": "P2/c", "cell": {"a": 14.908, "b": 4.107, "c": 17.254, "beta": 95.15}, "sites": [["Mo", "2e", 0, 0.0721, 0.25], ["Mo", "4g", 0.1125, 0.072, 0.9578], ["Mo", "4g", 0.2241, 0.0858, 0.6627], ["Mo", "4g", 0.3352, 0.0821, 0.3678], ["Mo", "4g", 0.4536, 0.0893, 0.5819], ["O", "2a", 0, 0, 0], ["O", "2e", 0, 0.4955, 0.25], ["O", "4g", 0.0625, 0.0036, 0.3547], ["O", "4g", 0.1099, 0.0074, 0.7062], ["O", "4g", 0.1145, 0.4955, 0.9571], ["O", "4g", 0.1707, 0.0027, 0.5586], ["O", "4g", 0.2285, 0.4911, 0.1648], ["O", "4g", 0.2352, 0.0042, 0.4203], ["O", "4g", 0.2864, 0.0117, 0.2691], ["O", "4g", 0.3399, 0.4938, 0.8711], ["O", "4g", 0.3469, 0.0131, 0.6214], ["O", "4g", 0.4218, 0.002, 0.4697], ["O", "4g", 0.454, 0.4867, 0.0781], ["O", "4g", 0.4605, 0.0115, 0.8349]]}}, "values": {"formation_energy_eV_per_atom": -1.916, "energy_above_hull_meV_per_atom": 0, "band_gap_eV": 0.32, "gap_is_direct": false, "least_direct_gap_eV": 0.37, "density_g_per_cm3": 4.24, "volume_Å3_per_atom": 14.32, "magnetic_order": "ferrimagnetic", "kind_of_order_is_decided_in_this_method": false, "net_moment_μB_per_formula_unit": 0.0, "dimensions_of_bonding": 3, "is_polar": false, "nearest_neighbours_Å": {"Mo–O": 1.7}, "neighbours": {"Mo1": "6 O (1 at 1.70, 4 at 1.93 to 1.94 and 1 at 2.36 Å) [MoO₆ octahedron, uneven bonds, angles 79 to 101°]", "Mo2, Mo3 and Mo4": "6 O (5 at 1.70 to 2.09 and 1 at 2.35 to 2.36 Å) [MoO₆ octahedron, uneven bonds, angles 72 to 102°]", "Mo5": "6 O at 1.71 to 2.35 Å [MoO₆ octahedron, uneven bonds, angles 73 to 104°]", "O1, O3, O4, O6 and O8": "2 Mo at 1.81 to 1.99 Å (170 to 180° apart)", "O2, O5, O7, O10 and O13": "2 Mo (1 at 1.70 to 1.71 and 1 at 2.35 to 2.36 Å) (174 to 180° apart)", "O9 and O11": "2 Mo (1 at 1.78 to 1.79 and 1 at 2.01 to 2.03 Å) (160 to 173° apart)", "O12": "3 Mo (1 at 1.94, 1 at 2.09 and 1 at 2.16 Å)", "O14": "2 Mo at 1.83 and 2.00 Å (115° apart)"}, "shortest_distances_of_other_pairs_Å": {"Mo–Mo": 3.23}, "lowest_mixture_of_other_formulas": [{"formula": "Mo8O23", "space_group": "P2/c", "share_of_atoms": 0.886, "formation_energy_eV_per_atom": -1.917, "structure_is_from": "the Materials Project"}, {"formula": "MoO3", "space_group": "P2_1/c", "share_of_atoms": 0.114, "formation_energy_eV_per_atom": -1.901, "structure_is_from": "the Materials Project"}], "energy_above_that_mixture_meV_per_atom": -1}, "measured": ["Measured on Mo9O26 (phase not stated): formation enthalpy -6585.8 kJ/mol (298 K).", "Measured on Mo9O26 (phase not stated): formation enthalpy -6531 kJ/mol.", "Measured: volume 13.86 Å³/atom (diffraction)."], "notes_on_the_results": {"notes": ["Through their 6 O, Mo1 to Mo3 each share corners with 6 Mo (Mo–O–Mo 160 to 180°). Through its 6 O, Mo4 shares an edge with 1 Mo, and corners with 5 Mo (Mo–O–Mo 149 to 175°). Through its 6 O, Mo5 shares edges with 2 Mo, and corners with 4 Mo (Mo–O–Mo 149 to 176°).", "The strongest bonds, judged by their lengths, form a three-dimensional network, which would be layers without the Mo–O bonds of 2.35 Å or more.", "The MoO₃ in the mixture lies 29 meV per atom below a measured form, which is in space group Pnma (COD 9014987).", "Another structure of this formula, one from the Materials Project in space group C2/c, is level with the crystal, and has nearly the same volume.", "The relaxed crystal is itself among the listed phases, one from the Materials Project, and the Materials Project or the COD lists a sample in its space group.", "The magnetic order is undecided, since the lowest states are too close to rank with confidence.", "Occupations of the d shells' natural orbitals, out of 1 for each spin, with U = 2.7 eV on Mo: Mo1, majority 0.74, 0.39, 0.36, 0.35 × 2 and minority 0.38, 0.37, 0.35, 0.34, 0.33; Mo2, majority 0.58, 0.40, 0.37, 0.36 × 2 and minority 0.40, 0.39, 0.36 × 2, 0.34; Mo3, majority 0.44, 0.40, 0.38, 0.37, 0.36 and minority 0.42, 0.40, 0.38, 0.37, 0.36; Mo4, 0.40, 0.39 × 2, 0.38, 0.36 in both spins. Other sites are left out.", "The electrons with a U may settle in several states, and this is the lowest that a search found in this cell.", "The band gap is indirect, from the zone-boundary point k = (0, 0.5, 0) to the zone-boundary point k = (0.5, 0, 0). Both edges of the gap belong to the spin of the negative moments. The least direct gap within one spin lies at the zone-boundary point k = (0.5, 0, 0). Here k is in the reciprocal axes of the conventional cell.", "Where a spin is spread over several atoms, as here, the gap in r²SCAN+U was mostly from a tenth to nearly all of HSE06's in our tests."]}, "run_times": {"relaxation_and_ground_state": ["The learned potential PET-MAD, first guess at the structure, which DFT may not use (70 atoms): 28 s on 4 vCPUs (AMD EPYC).", "r²SCAN+U single point, 7 runs (spin-polarised): from 4 s (70 atoms, 12 k-points) to 13 s (140 atoms, 10 k-points, light settings) on one H100 GPU, summing to 43 s.", "r²SCAN+U single point, 9 runs (spin-polarised): from 53 s (140 atoms, 9 k-points, light settings) to 7.5 min (140 atoms, 8 k-points, light settings) on 16 vCPUs, summing to 39 min.", "r²SCAN+U single point, 10 runs (70 atoms): from 45 s (12 k-points, light settings) to 3.2 min (20 k-points, spin-polarised, light settings) on 4 vCPUs, summing to 18 min.", "r²SCAN+U search for the lowest filling of the orbitals (70 atoms, 4 k-points, spin-polarised, light settings): 40 s on one H100 GPU.", "r²SCAN+U search for the lowest filling of the orbitals (70 atoms, 4 k-points, spin-polarised, light settings): 65 s on 4 vCPUs (AMD EPYC 9R45).", "r²SCAN+U relaxation (70 atoms, 24 k-points, spin-polarised, 8 steps): 8 s on one H100 GPU.", "r²SCAN+U relaxation (70 atoms, 24 k-points, 7 steps): 57 s on 16 vCPUs (Intel Xeon).", "r²SCAN+U single point with band energies (70 atoms, 48 k-points, bands at 56 k-points, spin-polarised): 7 s on one H100 GPU.", "r²SCAN+U single point with band energies, 2 runs (70 atoms, 48 k-points, spin-polarised): 95 s (bands at 21 k-points) and 2.6 min (bands at 8 k-points) on 16 vCPUs.", "Together these used 13 vCPU-hours and 97 s of an H100."]}}